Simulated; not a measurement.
{"formula": "Na2FeO3", "space_group": "P-1", "property": "band gap", "method": {"name": "HSE06, without phonons or spin–orbit coupling", "program": "dft", "known_error": "In our tests on 44 magnetic insulators of 3d metals, HSE06 missed the measured gap, mostly an edge of absorption, by 0.7 eV on average, and was usually too wide."}, "notes": ["HSE06's band edges were sought on its k-mesh, at points where the ground state's bands lie at or near their edges, and where its own levels pointed to a narrower gap. So a place that symmetry doesn't fix is usually taken from those bands, and is only rough.", "Coordinates of k are in the reciprocal axes of the conventional cell.", "The remaining notes are on the crystal's structure and ground state.", "r²SCAN+U can choose the wrong magnetic order, or give one to a crystal that really has none."], "caution": "The crystal's structure or ground state is in some doubt; see the notes after the results.", "structure": {"cell": {"a": 5.231, "b": 5.238, "c": 5.572, "alpha": 80.12, "beta": 72.07, "gamma": 63.28}, "sites": [["Na", "1a", 0, 0, 0], ["Na", "1f", 0.5, 0, 0.5], ["Na", "2i", 0.1589, 0.6849, 0.4923], ["Fe", "2i", 0.3291, 0.3337, 0.0013], ["O", "2i", 0.1058, 0.3564, 0.7935], ["O", "2i", 0.2807, 0.0345, 0.2081], ["O", "2i", 0.4524, 0.6169, 0.8013]], "relaxed_in": "r²SCAN+U (U = 2.5 eV on Fe)", "starting_structure": "a calculated one from the Materials Project"}, "values": {"band_gap_eV": 2.38, "gap_type": "indirect", "valence_top_at": "near k = (−0.02, 0.04, 0.34)", "conduction_bottom_at": "zone-boundary point k = (0.5, 0.5, 0.5)", "least_direct_gap_eV": 2.44, "least_direct_gap_at": "near k = (0.37, 0.5, 0.42)", "sizes_of_the_largest_moments_within_atomic_spheres_μB": {"Fe": 3.28}}, "ground_state": {"method": "r²SCAN+U", "program": "dft", "energy_above_hull_meV_per_atom": 20, "band_gap_eV": 1.26, "magnetic_order": "antiferromagnetic"}, "notes_on_the_results": {"notes": ["The remaining notes are on the crystal's structure and ground state.", "The crystal lies 20 meV per atom above another structure of this formula, one from our own calculations in space group C2/c."]}, "run_times": {"this_property": ["HSE06 single point with band energies (12 atoms, 60 k-points, bands at 8 k-points, spin-polarised): 96 s on 16 vCPUs (Intel Xeon)."]}}